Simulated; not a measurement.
{"formula": "Ce2In", "space_group": "P6_3/mmc", "property": "a calculation that gave no result", "of": {"calculation": "the Boltzmann equation for a magnet"}, "method": {"name": "An attempt at harmonic phonons and their coupling to each spin's electrons by linear response in PBEsol, without spin–orbit coupling, and then at the Boltzmann equation", "program": "dft"}, "notes": ["The remaining notes are on the crystal's structure and ground state.", "r²SCAN leaves the 4f electron of trivalent Ce at the Fermi level, which can make an insulator a metal. A partly filled 4f shell has several states in r²SCAN, and a calculation can end in one that is up to 0.1 eV per atom above the lowest.", "r²SCAN can give a metal moments that are too large, or that the real one lacks, and can choose the wrong order."], "caution": "The crystal's structure or ground state is in some doubt; see the notes after the results.", "structure": {"cell": {"a": 5.582, "c": 6.751}, "sites": [["Ce", "2a", 0, 0, 0], ["Ce", "2c", "1/3", "2/3", 0.25], ["In", "2d", "1/3", "2/3", 0.75]], "relaxed_in": "r²SCAN", "starting_structure": "a calculated one from the Materials Project"}, "ground_state": {"method": "r²SCAN", "program": "dft", "energy_above_hull_meV_per_atom": 0, "magnetic_order": "ferromagnetic", "kind_of_order_is_decided_in_this_method": false}, "notes_on_the_results": {"notes": ["No value is given. The calculation needed more memory than a run is given here. For the linear response, the crystal was first relaxed again in PBEsol, where its volume is 10.1% smaller. The moments within its atoms' spheres are 28% below the ground state's, and its net moment is 2.35 μB per formula unit, against the ground state's 3.04. PBEsol treats the f electrons of Ce as ordinary band electrons, which is wrong where they are nearly localised.", "The remaining notes are on the crystal's structure and ground state.", "The magnetic order is undecided, since an order that lay near or below parallel spins in rougher runs has no final run on this structure.", "A distortion to a lower symmetry strains the crystal by up to 0.4% and shifts atoms by up to 0.03 Å, which is averaged out in the structure that is given."]}, "run_times": {"this_calculation": ["PBEsol single point (24 atoms, 12 k-points, spin-polarised): 86 s on 4 vCPUs (Intel Xeon).", "PBEsol single point (24 atoms, 140 k-points, spin-polarised): 75 s on 16 vCPUs (Intel Xeon).", "PBEsol relaxation (24 atoms, 60 k-points, spin-polarised, 7 steps): 1.8 min on 16 vCPUs (Intel Xeon).", "PBEsol DFPT electron–phonon coupling with its ground state and Boltzmann resistivity, out of memory (24 atoms, 108 k-points, 4-point q-mesh, spin-polarised): 13 h on 60 vCPUs (Intel Xeon).", "Together these used 783 vCPU-hours."]}}